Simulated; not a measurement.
{"formula": "BaSr3Cl8", "space_group": "I4/mmm", "property": "relaxed structure and formation energy", "method": {"name": "r²SCAN+rVV10", "program": "dft"}, "notes": ["A learned potential took the relaxation's first steps, and DFT finished it. No distortion of lower symmetry was looked for, except any that an order of spins or orbitals brings, so the crystal may be unstable against one.", "The hull is built from a list of measured and predicted phases of these elements, in the same method. Most of those were relaxed by a learned potential and then loosely by DFT, which in a few left the potential's cell as it was.", "A label such as Sr1 counts that element's sites, in the structure's order.", "The formation energy is relative to bcc Ba, fcc Sr (ferromagnetic in r²SCAN+rVV10, unlike the real metal; the moments lower that metal by about 8 meV per Sr atom) and Cl₂ molecules.", "Our list of phases has no other structure of this formula, so none was compared.", "The gap of a halide in r²SCAN+rVV10 is typically 25 to 35% too narrow, by our tests."], "values": {"formation_energy_eV_per_atom": -2.94, "energy_above_hull_meV_per_atom": 18, "cohesive_energy_eV_per_atom": 4.49, "band_gap_eV": 5.71, "gap_is_direct": true, "least_direct_gap_eV": 5.71, "density_g_per_cm3": 3.26, "volume_Å3_per_atom": 29.04, "magnetic_order": "none", "dimensions_of_bonding": 3, "is_polar": false, "nearest_neighbours_Å": {"Sr–Cl": 3.02, "Ba–Cl": 3.12}, "neighbours": {"Ba": "8 Cl at 3.12 Å [BaCl₈ cube]", "Sr1": "8 Cl at 3.02 Å [SrCl₈ cube]", "Sr2": "8 Cl at 3.03 Å [SrCl₈ cube]", "Cl": "3 Sr (1 at 3.02 and 2 at 3.03 Å) and 1 Ba at 3.12 Å"}, "lowest_mixture_of_other_formulas": [{"formula": "SrCl2", "space_group": "Pnma", "share_of_atoms": 0.625, "formation_energy_eV_per_atom": -2.932, "structure_is_by_analogy": true}, {"formula": "Ba2SrCl6", "space_group": "P-62m", "share_of_atoms": 0.375, "formation_energy_eV_per_atom": -3.001, "structure_is_by_analogy": true}], "energy_above_that_mixture_meV_per_atom": 18}, "structure": {"cell": {"a": 7.039, "c": 14.068}, "sites": [["Ba", "2a", 0, 0, 0], ["Sr", "2b", 0, 0, 0.5], ["Sr", "4d", 0, 0.5, 0.25], ["Cl", "16m", 0.2443, 0.2443, 0.3724]], "relaxed_in": "r²SCAN+rVV10", "before_relaxation": {"source": "a calculated one from the Alexandria database", "space_group": "I4/mmm", "cell": {"a": 7.14, "c": 14.286}, "sites": [["Ba", "2a", 0, 0, 0], ["Sr", "2b", 0, 0, 0.5], ["Sr", "4d", 0, 0.5, 0.25], ["Cl", "16m", 0.2441, 0.2441, 0.3723]]}}, "notes_on_the_results": {"notes": ["Through its 8 Cl, Ba shares edges with 12 Sr. Through its 8 Cl, each Sr shares edges with 4 Ba and 8 Sr.", "The SrCl₂ in the mixture lies 9 meV per atom below a measured form, which is in space group Fm-3m (COD 1541509).", "The relaxed crystal is itself among the listed phases, one from Alexandria.", "No moments survive from a start with parallel spins.", "The band gap is direct, at the zone-boundary point k = (0, 0, 1). The valence bands are as high at Γ, to within 0.01 eV. Here k is in the reciprocal axes of the conventional cell."], "on_the_method": {"known_error": "On compounds with a large volume per atom in our tests, it missed measured formation enthalpies by 0.06 eV per atom and volumes by 1.7% on average. Its competing phases and elements may have used any of our builds. Put on one zero, their energies agreed within 0.13 meV per atom in nine of ten, but about one magnetic run in fifty ended in another state."}}, "run_times": {"relaxation_and_ground_state": ["The learned potential PET-MAD, first guess at the structure, which DFT may not use (12 atoms): 8 s on 4 vCPUs (AMD EPYC).", "r²SCAN+rVV10 single point, 2 runs (12 atoms): 5 s (32 k-points, spin-polarised) and 7 s (147 k-points) on 4 vCPUs (AMD EPYC).", "r²SCAN+rVV10 relaxation (12 atoms, 32 k-points, 4 steps): 7 s on 4 vCPUs (AMD EPYC).", "r²SCAN+rVV10 single point with band energies (12 atoms, 32 k-points, bands at 40 k-points): 5 s on 16 vCPUs (Intel Xeon).", "r²SCAN+rVV10 single point with band energies, 2 runs (12 atoms, 32 k-points): 5 s (bands at 12 k-points) and 13 s (bands at 17 k-points) on 4 vCPUs.", "Together these used 4.3 vCPU-minutes."]}}